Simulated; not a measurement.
{"formula": "Lu2HfIr3", "space_group": "P4/mmm", "property": "optical response and colour of a metal", "method": {"name": "r²SCAN", "program": "dft", "known_error": "In our tests on 21 metals, its reflectance near 633 nm missed the measured one by 4 percentage points in the median, but by 19 to 28 in copper, TiN and AuAl₂, and in an earlier test by 38 in VN."}, "notes": ["The spectrum is that of independent particles, without local fields or spin–orbit coupling. The free electrons' damping isn't calculated, but taken as 0.1 eV. The transitions between bands are smeared by 0.1 eV, and their lifetimes, which would smooth peaks and dips, are left out.", "A reflectance is a flat surface's at normal incidence, and the colour is that of its mirror reflection in daylight. They and ε are means over polarisations. The film is free-standing and has that mean ε, and the sunlight is AM1.5G. The sphere is far smaller than the wavelength, and a value for a range is a mean over photon energy. The dip is the lowest clear local minimum from 390 to 750 nm, and its place is only rough.", "The lowest plasmon is taken as the first energy at which ε₁ rises through zero with an ε₂ under 2, or under 5 if that zero is sharp. The strongest peak of energy loss can lie far higher. Over 8 eV ε₁ often grazes zero, so the plasmon can be many eV wide, and another zero could have counted. Its energy hasn't been tested against measurement."], "structure": {"cell": {"a": 3.226, "c": 10.524}, "sites": [["Lu", "2g", 0, 0, 0.333], ["Hf", "1a", 0, 0, 0], ["Ir", "1d", 0.5, 0.5, 0.5], ["Ir", "2h", 0.5, 0.5, 0.1516]], "relaxed_in": "r²SCAN", "starting_structure": "a guess, made by putting other elements into another crystal's structure, and relaxing or resizing it with learned potentials"}, "values": {"unscreened_plasma_energy_of_free_electrons_eV": 4.78, "least_unscreened_plasma_energy_over_polarisations_eV": 3.44, "polarisation_of_plasmon_and_onset": "along c", "lowest_plasmon_eV": 13.81, "interband_onset_eV": null, "reflectance_percent": {"450 nm": 36, "550 nm": 47, "633 nm": 58, "650 nm": 60}, "permittivity_at_633_nm": {"ε1": -5.5, "ε2": 13}, "dip_in_reflectance": {"wavelength_nm": 440, "reflectance_percent": 36}, "interband_ε2": {"0.5 eV": 69, "0.75 eV": 35, "1 eV": 32, "1.25 eV": 31, "1.5 eV": 25, "2 eV": 13, "3 eV": 10, "5 eV": 15}, "plasmonic_quality_−ε1/ε2_at_633_nm": 0.4, "colour_CIELAB": {"L*": 75, "a*": 6, "b*": 13, "C*": 15}, "sunlight_absorbed_by_an_opaque_piece_percent": 41, "daylight_through_a_10_nm_film_percent": 38, "width_of_hyperbolic_range_eV": 0.0, "absorption_of_a_small_sphere_in_water_um2_per_um3": {"400 to 700 nm": 20, "700 to 1350 nm": 5.0}, "mean_interband_ε2_from_800_to_2500_nm": 35}, "ground_state": {"method": "r²SCAN", "program": "dft", "energy_above_hull_meV_per_atom": 2, "magnetic_order": "none"}, "notes_on_the_results": {"notes": ["The free electrons' plasma energy is 4.78 eV (3.4 across c and 6.7 along c). The plasmon is given for light polarised along c, where the crystal conducts best. That polarisation's ε₁ first rises through zero at 2.42 eV, but with an ε₂ of 7.0 that is too damped to count as a plasmon. The lowest zero that is sharp, or has little loss, is the plasmon at 13.81 eV.", "Up to 8 eV, the mean ε₂ of the transitions between bands has a local peak of 15 at 5.0 eV. For light polarised along c, the ε₂ of the transitions between bands is already over 1 at 0.3 eV, the lowest energy that is looked at, so no onset is given. A clear window, in which it stays under 1 just above the plasmon, is looked for only where the plasmon lies under 5 eV.", "At 633 nm, depending on the polarisation, it reflects 56% across c and 61% along c, a contrast of 5 points.", "Between 0.5 and 5 eV, a small sphere of it in water absorbs with its most prominent peak at 2.35 eV, where its cross-section for each volume is 24 μm² per μm³ and ε is −0.90 + 7.1i for the polarisation that absorbs most. By 5 eV that cross-section has risen further, to 33. The sphere's plasmon needs ε₁ near −3.5 and a small ε₂.", "From 4.95 eV to 5.21 eV, ε₁ is negative for one polarisation and positive for another. But to count as hyperbolic it has to be larger in size than ε₂ in both, and no such range is 0.05 eV wide. Within that stretch it comes nearest at 5.11 eV, where ε is −1.7 + 14i across c and 2.0 + 16i along c."]}, "run_times": {"this_property": ["r²SCAN single point with independent-particle optics (6 atoms, 512 k-points, 128-point k-mesh for the optics, 128 bands, k·p interpolation between the k-points): 2.0 min on 4 vCPUs (Intel Xeon)."]}}